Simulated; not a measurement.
{"formula": "C14H12O10Pb2S2", "space_group": "P2_1/c", "property": "orbital make-up of the electronic states", "method": {"name": "r²SCAN+rVV10, with Löwdin's projections of the states", "program": "our DFT code", "known_error": "In our tests on 61 crystals, our DFT code and VASP agreed within 0.05 eV on a centre and 1 point on a share nine times in ten, but another choice of orbitals often changes a share by 10 to 60% of itself, and typically moves a centre by 0.1 eV, or by 0.3 for an early metal's d and 0.7 for a metal's p."}, "notes": ["Our DFT code projects the states on free atoms' orbitals, made orthogonal by Löwdin's method, and our own script averages over energy, so counts and shares are approximate.", "A shell's centre is the mean energy of the middle 80% of its filled states, over all its element's atoms, and its marks are the means around their 10% and 90% points. Its count includes its share of the bonds, so a formally empty shell has one too.", "Energies are from the valence-band top, and states are counted down to −12 eV, or −17 for Pb 6s. A shell may have gaps between its marks, so its centre is a mean and needn't be a level. Weight in a distant band can pull a mark far out, and the centre too.", "The shares of the highest filled and the lowest empty state are means over any states that are degenerate with them. Those within 0.3 eV can differ, since a flatter band nearby can outweigh that state.", "The rest of the states lies in shells that aren't named, such as most elements' outer s, or in no orbital, as between the atoms.", "These states are calculated without spin–orbit coupling, which would split Pb 6p.", "The remaining notes are on the crystal's structure and ground state.", "The gap in r²SCAN+rVV10 is typically 20 to 30% too narrow, by our tests."], "caution": "Some of these results are doubtful; see the notes after them.", "structure": {"cell": {"a": 10.34, "b": 12.597, "c": 6.642, "beta": 95.81}, "sites": [["Pb", "4e", 0.0323, 0.1386, 0.3489], ["H", "4e", 0.2468, 0.6436, 0.5803], ["H", "4e", 0.3234, 0.7298, 0.7665], ["H", "4e", 0.2964, 0.1926, 0.2122], ["H", "4e", 0.3436, 0.5884, 0.7889], ["H", "4e", 0.3355, 0.5393, 0.1499], ["H", "4e", 0.502, 0.6659, 0.0597], ["C", "4e", 0.1576, 0.6464, 0.8516], ["C", "4e", 0.2768, 0.6527, 0.7419], ["C", "4e", 0.3463, 0.0784, 0.9964], ["C", "4e", 0.3682, 0.1359, 0.1724], ["C", "4e", 0.4232, 0.5514, 0.251], ["C", "4e", 0.4411, 0.0066, 0.9345], ["C", "4e", 0.484, 0.1216, 0.2997], ["O", "4e", 0.0982, 0.7311, 0.8904], ["O", "4e", 0.1187, 0.5576, 0.9107], ["O", "4e", 0.1164, 0.1639, 0.966], ["O", "4e", 0.1374, 0.5191, 0.356], ["O", "4e", 0.2125, 0.1279, 0.6548], ["S", "4e", 0.1912, 0.0882, 0.8561]], "relaxed_in": "r²SCAN+rVV10", "starting_structure": "a measured one from the Crystallography Open Database"}, "values": {"filled_shells": {"Pb 6s": {"electrons_per_atom": 1.9, "centre_eV": -5.05, "lower_mark_eV": -8.4, "upper_mark_eV": -0.6}, "Pb 6p": {"electrons_per_atom": 0.8, "centre_eV": -4.2, "lower_mark_eV": -8.1, "upper_mark_eV": -1.0}, "H 1s": {"electrons_per_atom": 0.7, "centre_eV": -5.09, "lower_mark_eV": -8.7, "upper_mark_eV": -3.0}, "C 2p": {"electrons_per_atom": 2.8, "centre_eV": -4.65, "lower_mark_eV": -8.9, "upper_mark_eV": -1.1}, "O 2p": {"electrons_per_atom": 4.8, "centre_eV": -3.27, "lower_mark_eV": -7.1, "upper_mark_eV": -0.9}, "S 3p": {"electrons_per_atom": 1.5, "centre_eV": -6.88, "lower_mark_eV": -10.5, "upper_mark_eV": -4.3}}, "shares_within_0.3_eV_of_the_valence_band_top_percent": {"C 2p": 78, "O 2p": 17, "Pb 6s": 3, "Pb 6p": 1, "the rest": 1}, "shares_within_0.3_eV_of_the_conduction_band_bottom_percent": {"C 2p": 90, "O 2p": 3, "Pb 6p": 1, "S 3p": 1, "the rest": 4}, "shares_of_the_highest_filled_state_percent": {"C 2p": 80, "O 2p": 16, "Pb 6s": 3, "Pb 6p": 1, "the rest": 1}, "shares_of_the_lowest_empty_state_percent": {"C 2p": 91, "O 2p": 3, "S 3p": 1, "Pb 6p": 1, "the rest": 4}}, "ground_state": {"method": "r²SCAN+rVV10", "program": "our DFT code", "energy_above_hull_meV_per_atom": 176, "magnetic_order": "none"}, "notes_on_the_results": {"notes": ["What a shell has below the lowest energy that is counted, as in the 2s bands of N, O and F, is left out, so its count can be short. That limit may run through a band here, so the marks and centres of S 3p may depend on it."]}, "run_times": {"this_property": ["Our DFT code, r²SCAN+rVV10 single point with density of states (80 atoms, 36 k-points, 270-point k-mesh for the density of states): 4.4 min on 16 vCPUs (AMD EPYC)."]}}